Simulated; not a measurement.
{"formula": "ZrZn", "space_group": "Pm-3m", "property": "Bader charges", "method": {"name": "r²SCAN, with Bader's analysis of the density", "program": "our DFT code", "known_error": "In our tests on over 100 crystals, our DFT code's and VASP's mean charges of an element differed by 0.01 e in the median, and by about 0.3 e at most, in perchlorates, where our DFT code's match a calculation with all the electrons."}, "notes": ["A Bader charge is not an oxidation state: in a salt it's usually smaller, and in an alloy it also counts how the atoms share the space.", "Our own script averages the atoms' charges, and gives any maximum of the density on a bond between two like atoms of a non-metal or metalloid to those atoms.", "Electrons between the atoms, as in an electride, count as an atom's unless the density has a maximum there."], "values": {"mean_charges_e": {"Zr": 1.1, "Zn": -1.1}, "mean_basin_volumes_Å3": {"Zr": 16.9, "Zn": 19.8}}, "structure": {"cell": {"a": 3.323}, "sites": [["Zr", "1a", 0, 0, 0], ["Zn", "1b", 0.5, 0.5, 0.5]], "relaxed_in": "r²SCAN", "starting_structure": "a measured one from the Crystallography Open Database"}, "ground_state": {"method": "r²SCAN", "program": "our DFT code", "energy_above_hull_meV_per_atom": 0, "magnetic_order": "none"}, "run_times": {"this_property": ["Our DFT code, r²SCAN single point with Bader charges (2 atoms, 5,488 k-points): 3 s on 4 vCPUs (AMD EPYC)."]}}